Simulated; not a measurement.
{"formula": "BaHf(AsO4)2", "space_group": "C2/m", "property": "band gap under pressure", "method": {"name": "r²SCAN, from cells of slightly less and more volume with the shape and atoms relaxed, at 0 K", "program": "dft", "known_error": "In our tests of r²SCAN on nine mostly stiff crystals without moments, the gap's dE/d ln V was on average 1.0 eV from the measured one and its dE/dP 7 meV per GPa, though a soft crystal's error per GPa can be many times that."}, "notes": ["The slopes leave out spin–orbit coupling, which can change them.", "The remaining notes are on the crystal's structure and ground state.", "The gap in r²SCAN is typically 20 to 30% too narrow, by our tests."], "caution": "Some of these results are doubtful; see the notes after them.", "values": {"gap_slope_with_pressure_meV_per_GPa": 31.3, "gap_slope_with_log_volume_eV": -1.37, "least_direct_gap_slope_with_log_volume_eV": null, "hydrostatic_bulk_modulus_GPa": 43.8}, "structure": {"cell": {"a": 8.609, "b": 5.567, "c": 7.973, "beta": 93.61}, "sites": [["Ba", "2a", 0, 0, 0], ["Hf", "2c", 0, 0, 0.5], ["As", "4i", 0.3688, 0, 0.7162], ["O", "4i", 0.2328, 0, 0.5562], ["O", "4i", 0.3074, 0, 0.9091], ["O", "8j", 0.0194, 0.252, 0.3083]], "relaxed_in": "r²SCAN", "starting_structure": "a calculated one, made by putting other elements into a structure from the Materials Project or the Crystallography Open Database and relaxing it with the learned potential PET-OMat"}, "ground_state": {"method": "r²SCAN", "program": "dft", "energy_above_hull_meV_per_atom": 0, "band_gap_eV": 4.89, "band_gap_with_spin_orbit_eV": 4.9, "magnetic_order": "none"}, "notes_on_the_results": {"notes": ["With 2% less and more volume (steps of 0.02 in ln V), and the shape and atoms relaxed, the pressure changes by +0.89 and −0.87 GPa, which is a bulk modulus of 43.8 GPa. Each 1% of volume changes a by 0.61%, b by 0.06% and c by 0.30%, and the angles too.", "The r²SCAN gap changes by +24 meV when squeezed and by −31 meV when stretched, so dE/d ln V is −1.37 eV and dE/dP is 31.3 meV per GPa.", "The least direct gap changes by +2 meV when squeezed and by −19 meV when stretched. Those make no single slope. The squeezed side alone gives a dE/d ln V of −0.12 eV and the stretched side −0.93, and neither counts as a result."]}, "run_times": {"this_property": ["r²SCAN relaxation in a fixed cell, 7 runs (12 atoms, 243 k-points): from 12 s (2 steps) to 28 s (5 steps) on 16 vCPUs (AMD EPYC), summing to 2.3 min.", "r²SCAN single point with band energies, 3 runs (12 atoms, 48 k-points): from 16 s (bands at 50 k-points) to 18 s (bands at 55 k-points) on 4 vCPUs (AMD EPYC), summing to 51 s.", "Together these used 40 vCPU-minutes."]}}